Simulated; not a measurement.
{"formula": "NaLiLa2S4", "space_group": "Imma", "property": "refractive index and optical absorption", "method": {"name": "r²SCAN by independent particles, moved to HSE06's gap, without excitons, local fields, phonons or spin–orbit coupling", "program": "dft", "known_error": "In our tests on 54 crystals with direct gaps over 1.2 eV, it missed the refractive index measured below the gap by 3% on average, while Abbe numbers were about a quarter too high, and absorption near the edge was often only half the measured."}, "notes": ["r²SCAN misplaces the f levels of La, so the transitions from or to them are unreliable.", "The onsets share the error of HSE06's gap. In our tests on 150 semiconductors to which it gave 1 to 4 eV, HSE06 missed the measured gap by 0.3 eV on average, and was up to about 1 eV too narrow in ionic ones.", "The remaining notes are on the crystal's structure and ground state.", "The gap in r²SCAN is typically 20 to 30% too narrow, by our tests."], "values": {"refractive_index_at_long_wavelengths": 2.24, "electronic_permittivity": 5.04, "refractive_index_at_589_nm": 2.37, "birefringence_at_long_wavelengths": 0.001, "birefringence_at_589_nm": 0.002, "abbe_number": 13, "onset_of_direct_absorption_at_1_per_μm_eV": 3.54, "onset_above_band_gap_eV": 0.38, "onset_of_direct_absorption_at_10_per_μm_eV": 3.65, "direct_absorption_at_589_nm_per_μm": 0, "efficiency_of_an_ideal_solar_cell_0.5_μm_thick_by_direct_absorption_percent": 1.4}, "structure": {"cell": {"a": 8.23, "b": 8.284, "c": 11.689}, "sites": [["Na", "4c", 0.25, 0.25, 0.25], ["Li", "4a", 0, 0, 0], ["La", "4b", 0, 0, 0.5], ["La", "4d", 0.25, 0.25, 0.75], ["S", "8h", 0, 0.0068, 0.7479], ["S", "8i", 0.2474, 0.25, 0.5031]], "relaxed_in": "r²SCAN", "starting_structure": "a calculated one from the Alexandria database"}, "ground_state": {"method": "r²SCAN", "program": "dft", "energy_above_hull_meV_per_atom": 50, "magnetic_order": "none"}, "notes_on_the_results": {"notes": ["Every transition is moved up by 0.45 eV, which makes the least direct gap 3.16 eV, as in HSE06. That is also its band gap.", "The transition across r²SCAN's least direct gap, at Γ, is weak: its Kane energy 2|p|²/m is 0.13 eV, as a mean over polarisations (0.17 along a, 0.09 along b and 0.12 along c). Several states lie at each end, and the Kane energy is summed over those at one end. The first transition at that point whose mean Kane energy is 1 eV or more lies 0.41 eV higher.", "Direct absorption that is under 1 per μm, but can still matter in a thick piece, begins at the least direct gap of 3.16 eV.", "The polarisations' onsets lie close together: their spread, from where one reaches 1 per μm to where all do, is 0.02 eV.", "Up to 10 eV, the mean ε₂, smoothed by 0.1 eV, has peaks of 5.0 at 4.2 eV, 6.6 at 5.1 eV and 11 at 7.2 eV.", "Sunlight (AM1.5G) offers 1.2 mA/cm² above the band gap of 3.16 eV, of which a film 500 nm thick on a mirror, with no reflection at its front, absorbs 0.5. With only the radiative loss of a perfect absorber with that gap, a film's efficiency would be 1.4%."]}, "run_times": {"this_property": ["HSE06 single point with band energies (16 atoms, 3×3×3 k-mesh, bands at 5 k-points): 11 s on 16 vCPUs (AMD EPYC).", "r²SCAN single point with independent-particle optics (16 atoms, 48 k-points, 179 bands, k·p interpolation between the k-points): 98 s on 4 vCPUs (Intel Xeon).", "r²SCAN single point with independent-particle optics (16 atoms, 48 k-points, 1 k-point for the optics, 81 empty bands): 31 s on 4 vCPUs (Intel Xeon).", "Together these used 12 vCPU-minutes."]}}